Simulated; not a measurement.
{"step": "Si• + NH₃ → Si–NH₂ + H", "site": "a dangling bond on Si, backed by two O and one Si", "place": "0.9 Å into the amorphous SiO₂ from interface 1, Si(001) under SiO₂", "stack": "SiO₂ on Si(001) (model 2)", "series": ["a molecule that passivates one dangling bond and frees an H atom (at H134, a dangling bond on Si, backed by two O and one Si) in a stack of SiO₂ on Si(001) (model 2), by the molecule", "the step X• + NH₃ → X–NH₂ + H (X is the site's own atom), at the dangling bonds in a stack of SiO₂ on Si(001) (model 2)"], "model": "The clean cell has 257 atoms and is 12.2 × 12.2 Å in the plane. It repeats 18 Å of Si and 12 Å of amorphous SiO₂, with no vacuum. In the plane the Si has r²SCAN's lattice constant (a = 5.444 Å). The film is one small, fully bonded network of about 2.2 g/cm³, which stands in for the glass. The channel's atoms with one, two and three bonds to O number 5, 4 and 3 at interface 1, and 3, 4 and 5 at interface 2. The cell is one of 48 networks that were annealed by switching bonds under a model of springs, with six H atoms on chosen sorts of site. The learned potential PET-MAD relaxed the lowest, and r²SCAN chose among eight for a low energy, a clean gap, a small field in the channel and a usual density. The cell was aged until 47 anneals and pushes with PET-MAD proposed nothing that r²SCAN put 0.01 eV lower. r²SCAN then relaxed its atoms and its period. A real interface has many local structures, and this is only one.", "method": "Plane-wave PAW DFT in our DFT code, with waves that fade out about a cutoff of 510 eV and end at 561, the one k-point (¼, ¼, ¼) and 0.01 eV of Gaussian smearing. A model of springs sketched routes for this step, with its possible partners and the sides from which they meet. PET-MAD and another learned potential followed those, and proposed 7 routes. The meta-GGA r²SCAN took a single point at each one's top, and relaxed the ends of each, with all atoms free in a fixed lattice. It ran a climbing-image nudged elastic band of five inner images on 3 of them, and the one with about the lowest top is given, with a preference for the named bonds and for low ends. The screened hybrid HSE06 then relaxed that route's ends and band again. The values in the double range-separated hybrid HISS and the long-range corrected hybrid LC-ωPBE are single points on HSE06's structures. The values in r²SCAN+rVV10 and the GGA RPBE are single points on r²SCAN's structures. The periodic images of each stage's fitted dipole are removed by this study's own model of layered dielectrics. Every functional's start, top and end were solved with a search for lower electronic states. This is one step at one site of one model, and another mechanism can be lower. The energies have no vibrations, tunnelling or temperature.", "known_errors": "Against 10 measured activation energies of H₂'s reaction with dangling bonds and of the H's loss, with zero-point terms, HSE06 was 0.35 eV off on average (16% of their size). That missed our marks, but beat predicting no change between like cases. The others' mean misses were: HISS 0.36 eV (17%), r²SCAN 0.39 eV (18%). At the Si and Ge of a channel, its barriers counted from H₂ in the gas were on average 0.33 eV too low (21%), and its energies to free an H atom 0.48 eV too high (18%). Some of the measured barriers count from H₂ dissolved in the oxide, which could move that first error by 0.1 eV (6%) either way. Those are all in Si, SiGe, SiC or SiO₂, and no other material's, passivant's or step's energy was checked. In 162 cases drawn at random, a wider search from another seed found a top over 0.1 eV lower in r²SCAN for 11, by up to 1.05 eV (65% of its barrier). In 124 cases, VASP's r²SCAN barrier on the same structures differed by 0.01 eV on average (0.9%). A site alone was relaxed once from the clean stack's structure, with no search for lower forms. ", "notes": ["In HSE06 and r²SCAN the step between the relaxed ends differs from its name, as Si133–N258 is bonded at both ends.", "In HSE06 and r²SCAN the H that is given off ends bonded to Si126, and not as a free atom.", "In r²SCAN another route's end, with the products placed otherwise, lies 0.38 eV under this one's, so the barrier from there is that much higher.", "In HSE06, HISS, r²SCAN, r²SCAN+rVV10 and RPBE the start has an electron in the stack's own bands, or on atoms further from the site. Its energy then may depend on this thin cell, so no barrier or reaction energy uses it.", "In HSE06, HISS, LC-ωPBE, r²SCAN, r²SCAN+rVV10 and RPBE the end has spin or a change of bonds elsewhere in the stack. Its energy then depends on this thin cell, so no barrier or reaction energy uses it.", "In LC-ωPBE the start has spin or a change of bonds elsewhere in the stack. Its energy then depends on this thin cell, so no barrier or reaction energy uses it."], "conventions": "The reaction energy is the end's less the start's. Each is this route's own local minimum, with the reactants or the products side by side, and their lowest form can lie well under it. Atoms keep their numbers in the clean stack, but for added ones and the site's own H, which follow those, and z runs across the layers. Each near atom is given in one periodic image, so a bond may cross the cell's edge. An IAO charge is an atom's charge in our DFT code's intrinsic atomic orbitals.", "bonds_in_HSE06": {"broken": ["Si117–Si126", "N258–H261"], "formed": ["Si126–H261"]}, "eV over the neutral dangling bond alone and NH₃ in the gas": {"top": {"HSE06": 0.79, "HISS": 0.84, "LC-ωPBE": 0.82, "r²SCAN": 0.52, "r²SCAN+rVV10": 0.28, "RPBE": 1.12}}, "paths": {"HSE06": {"distance_along_it_angstrom": [0.0, 1.98, 3.91, 5.88, 7.89, 8.69, 10.73], "uncorrected_energy_eV": [0.0, 0.06, 0.0, 1.63, 0.73, 0.87, 0.65], "lengths_angstrom": {"Si117–Si126": [2.47, 2.46, 2.46, 2.46, 2.4, 2.39, 3.66], "Si126–H261": [3.47, 3.59, 3.94, 2.63, 2.3, 2.21, 1.5], "Si133–N258": [1.91, 1.94, 1.91, 1.77, 1.69, 1.7, 1.69], "N258–H261": [1.03, 1.02, 1.02, 1.46, 2.8, 2.82, 3.07]}}, "r²SCAN": {"distance_along_it_angstrom": [0.0, 1.79, 3.76, 5.51, 7.1, 9.3, 9.34], "uncorrected_energy_eV": [0.0, 0.06, 0.01, 1.55, 0.79, 0.58, 0.58], "lengths_angstrom": {"Si117–Si126": [2.47, 2.46, 2.46, 2.47, 2.39, 3.63, 3.63], "Si126–H261": [3.49, 3.51, 3.82, 2.66, 2.27, 1.5, 1.5], "Si133–N258": [1.92, 1.94, 1.92, 1.78, 1.7, 1.7, 1.7], "N258–H261": [1.03, 1.03, 1.02, 1.46, 2.78, 3.06, 3.06]}}}, "hydrogen's_vibrations_in_r²SCAN": {"moving_atoms_with_all_others_held": ["H261"], "harmonic_modes_per_cm": {"start": [1132, 1250, 3150], "top": ["759i", 895, 936], "end": [655, 753, 2124]}, "zero_point_energy_to_add_eV": {"barrier": {"H": -0.229, "D": -0.162}, "reverse_barrier": {"H": -0.105, "D": -0.075}, "reaction_energy": {"H": -0.124, "D": -0.088}}}, "electrons_in_HSE06": {"gap of Si, eV": 1.13, "start": {"iao_charges": {"N258": -0.74, "H259": 0.36, "H260": 0.35, "H261": 0.34, "Si133": 1.35}, "hirshfeld_spins": {"Si120": 0.05, "Si115": 0.04, "Si5": 0.02, "Si114": 0.02}}, "top": {"iao_charges": {"N258": -0.82, "H259": 0.34, "H260": 0.33, "H261": 0.02, "Si133": 1.38}, "hirshfeld_spins": {"H261": 0.22, "N258": 0.21, "Si146": 0.15, "Si126": 0.1}, "localised orbitals over the valence edge of Si": [{"eV": 0.55, "spin": "up", "filling": 1.0, "largest_shares": {"H261": 0.3, "N258": 0.15, "Si126": 0.12, "Si146": 0.07}}]}, "end": {"iao_charges": {"N258": -0.99, "H259": 0.32, "H260": 0.33, "H261": -0.1, "Si133": 1.41}, "hirshfeld_spins": {"Si117": 0.51}}}, "ends_in_HSE06": {"start": [{"atom": "N258", "bonds_angstrom": {"H259": 1.019, "H260": 1.02, "H261": 1.03, "Si133": 1.913}, "bond_angles_degrees": [106.2, 106.7, 109.6, 109.9, 111.3, 113.0]}, {"atom": "H259", "bonds_angstrom": {"N258": 1.019}}, {"atom": "H260", "bonds_angstrom": {"N258": 1.02}}, {"atom": "H261", "bonds_angstrom": {"N258": 1.03}}, {"atom": "Si133", "bonds_angstrom": {"O234": 1.618, "O215": 1.626, "N258": 1.913, "Si126": 2.451}, "bond_angles_degrees": [95.6, 97.3, 108.4, 111.5, 118.9, 119.5]}], "end": [{"atom": "N258", "bonds_angstrom": {"H259": 1.004, "H260": 1.007, "Si133": 1.695}, "bond_angles_degrees": [113.4, 123.2, 123.4]}, {"atom": "H259", "bonds_angstrom": {"N258": 1.004}}, {"atom": "H260", "bonds_angstrom": {"N258": 1.007}}, {"atom": "H261", "bonds_angstrom": {"Si126": 1.499}}, {"atom": "Si133", "bonds_angstrom": {"O234": 1.637, "O215": 1.646, "N258": 1.695, "Si126": 2.369}, "bond_angles_degrees": [102.8, 103.9, 106.8, 108.3, 110.6, 123.2]}]}, "near_atoms_in_HSE06_angstrom": {"start": {"H261": [1.24, 0.23, 0.89], "N258": [1.01, -0.77, 0.89], "H259": [1.57, -1.25, 1.6], "Si146": [0.09, 1.78, -1.08], "H260": [0.04, -0.84, 1.19], "O244": [1.14, 1.85, 0.19], "Si133": [1.33, -1.55, -0.82], "O220": [-1.38, 1.54, -0.44], "Si126": [0.8, 0.11, -2.54], "O233": [-2.64, -0.14, 1.09], "Si162": [-2.28, 1.42, 0.89], "O234": [0.33, -2.81, -0.62], "O243": [-1.81, -2.57, 0.89], "O197": [-1.38, 1.82, 2.16], "Si1": [-2.99, -1.55, 0.39], "O254": [-2.94, -1.38, -1.21], "Si9": [-0.57, -3.56, 0.54], "O215": [2.88, -1.98, -0.57], "Si140": [2.21, 2.85, 0.92], "O211": [3.95, 0.31, -0.86], "Si116": [-1.08, -0.32, -3.98], "H141": [2.02, 2.71, 2.37], "Si127": [-2.73, -1.67, -2.83], "O246": [0.39, -3.88, 1.82], "O200": [3.72, 2.42, 0.54], "Si153": [4.33, -1.21, -0.54], "Si117": [2.58, 1.11, -3.94], "O203": [0.4, -0.99, 4.87], "O256": [1.92, -3.19, -3.62]}, "top, those over 0.1 Å from the start": {"H261": [0.0, 0.0, 0.0], "N258": [1.06, -0.74, 0.67], "H259": [1.61, 0.07, 0.94], "Si146": [0.01, 1.68, -0.96], "H260": [0.75, -1.25, 1.49], "O244": [1.07, 1.97, 0.26], "Si133": [1.42, -1.61, -0.83], "O220": [-1.54, 1.91, -0.46], "O233": [-2.7, -0.04, 0.96], "Si162": [-2.36, 1.53, 0.86], "O215": [2.98, -2.09, -0.74], "Si140": [2.16, 2.94, 0.92], "O211": [3.89, 0.3, -0.79], "H141": [2.04, 2.88, 2.38]}, "end, those over 0.1 Å from the start": {"H261": [-0.95, -0.75, -1.13], "N258": [1.22, -0.93, 1.03], "H259": [1.22, 0.07, 1.16], "Si146": [0.03, 1.81, -0.99], "H260": [1.14, -1.45, 1.88], "Si133": [1.42, -1.67, -0.49], "O220": [-1.46, 1.99, -0.38], "Si126": [0.2, -0.27, -1.96], "O233": [-2.66, -0.06, 0.83], "Si162": [-2.34, 1.51, 0.88], "O234": [0.52, -3.04, -0.46], "O197": [-1.48, 1.75, 2.22], "O254": [-3.17, -1.52, -1.28], "O215": [2.99, -2.08, -0.73], "Si127": [-2.8, -1.74, -2.87], "O246": [0.25, -3.98, 1.96], "Si117": [2.73, 1.28, -4.11]}}, "other_routes_in_r²SCAN": ["Its top lies 0.03 eV over the given one's, and in it Si133–N258 doesn't change as named.", "Its top lies 0.12 eV over the given one's, and in it Si133–N258 doesn't change as named."], "in_a_second_code_eV": {"about": "r²SCAN single points on the same structures, over the start and uncorrected.", "VASP 6.6.1": {"top": 1.54, "end": 0.57}, "our DFT code": {"top": 1.55, "end": 0.58}}, "run_times": ["r²SCAN relaxation in our DFT code (257 atoms): 65 s on 16 vCPUs (AMD EPYC).", "r²SCAN single point with a search for lower states in our DFT code, 5 runs (256 to 260 atoms): 113 to 448 s each on 16 vCPUs (AMD EPYC, AMD EPYC 9755, Intel Xeon).", "searches for saddles and their ends with a learned potential, and not DFT (260 atoms): 90 s on one shared H100.", "r²SCAN single point in our DFT code, 7 runs (260 atoms): 62 to 204 s each on 16 vCPUs (AMD EPYC, Intel Xeon).", "r²SCAN relaxation of a reaction's end in our DFT code, 15 runs (256 to 260 atoms): 151 to 837 s each on 16 vCPUs (AMD EPYC, Intel Xeon).", "search of the reaction's routes with the learned potential PET-MAD (260 atoms): 834 s on 16 vCPUs (Intel Xeon).", "r²SCAN elastic band in our DFT code, 3 runs (260 atoms): 1,228 to 2,463 s each on 32 vCPUs (AMD EPYC).", "HSE06 relaxation in our DFT code (257 atoms): 22 s on one H200.", "HSE06 single point with a search for lower states in our DFT code (257 atoms): 37 s on one H200.", "HSE06 relaxation of a reaction's end in our DFT code (260 atoms): 1,291 s on 16 vCPUs (AMD EPYC 9755).", "HSE06 relaxation of a reaction's end in our DFT code, 2 runs (256 to 260 atoms): 23 to 26 s each on one H100.", "HSE06 elastic band in our DFT code (260 atoms): 383 s on one H100.", "HSE06 single point with a search for lower states in our DFT code, 3 runs (260 atoms): 708 to 948 s each on 32 vCPUs (AMD EPYC, Intel Xeon).", "HSE06 single point with a search for lower states in our DFT code (256 atoms): 44 s on one H100.", "HISS single point with a search for lower states in our DFT code, 3 runs (260 atoms): 1,096 to 1,373 s each on 32 vCPUs (AMD EPYC, AMD EPYC 9755, Intel Xeon).", "HISS single point with a search for lower states in our DFT code (257 atoms): 46 s on one H200.", "HISS single point with a search for lower states in our DFT code (256 atoms): 62 s on one H100.", "RPBE single point with a search for lower states in our DFT code, 5 runs (256 to 260 atoms): 91 to 294 s each on 16 vCPUs (AMD EPYC, AMD EPYC 9755, AMD EPYC 9R45, Intel Xeon Platinum 8488C).", "r²SCAN+rVV10 single point with a search for lower states in our DFT code, 5 runs (256 to 260 atoms): 157 to 678 s each on 16 vCPUs (AMD EPYC, AMD EPYC 9755, AMD EPYC 9R45, Intel Xeon Platinum 8259CL).", "LC-ωPBE single point with a search for lower states in our DFT code, 2 runs (260 atoms): 2,987 to 12,354 s each on 32 vCPUs (Intel Xeon).", "LC-ωPBE single point with a search for lower states in our DFT code (257 atoms): 88 s on one H200.", "LC-ωPBE single point with a search for lower states in our DFT code, 2 runs (256 to 260 atoms): 96 to 131 s each on one H100.", "r²SCAN displacements of hydrogen in our DFT code, 3 runs (260 atoms): 634 to 705 s each on 16 vCPUs (Intel Xeon 6975P-C, Intel Xeon Platinum 8488C)."]}